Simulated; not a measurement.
{"formula": "Sc5Mg5Ag2", "space_group": "C2/m", "property": "orbital make-up of the electronic states", "method": {"name": "r²SCAN, with Löwdin's projections of the states", "program": "our DFT code", "known_error": "In our tests on 61 crystals, our DFT code and VASP agreed within 0.05 eV on a centre and 1 point on a share nine times in ten, but another choice of orbitals often changes a share by 10 to 60% of itself, and typically moves a centre by 0.1 eV, or by 0.3 for an early metal's d and 0.7 for a metal's p."}, "notes": ["Our DFT code projects the states on free atoms' orbitals, made orthogonal by Löwdin's method, and our own script averages over energy, so counts and shares are approximate.", "A shell's centre is the mean energy of the middle 80% of its filled states, over all its element's atoms, and its marks are the means around their 10% and 90% points. Its count includes its share of the bonds, so a formally empty shell has one too.", "Energies are from the Fermi level, and states are counted down to −12 eV, or −17 for Sc 3d. A shell may have gaps between its marks, so its centre is a mean and needn't be a level. Weight in a distant band can pull a mark far out, and the centre too.", "Densities of states are of both spins, and are converged to about 5%, except beside narrow peaks and in dips. Those at the Fermi level are averaged over about 0.1 eV, so beside a steep edge they take in its tail.", "The rest of the states lies in shells that aren't named, such as most elements' outer s, or in no orbital, as between the atoms. Most metals' empty p shells aren't projected on, so their neighbours' counts and shares take in part of that weight.", "The d shell of Sc is wide enough to take in part of the neighbours' states, so its weight in the filled states and at the Fermi level can be too high."], "caution": "The crystal's structure or ground state is in some doubt; see the notes after the results.", "values": {"filled_shells": {"Sc 3d": {"electrons_per_atom": 2.1, "centre_eV": -1.11, "lower_mark_eV": -3.6, "upper_mark_eV": -0.1}, "Ag 4d": {"electrons_per_atom": 9.7, "centre_eV": -5.61, "lower_mark_eV": -5.8, "upper_mark_eV": -5.3}}, "states_at_the_fermi_level_per_eV_per_atom": 0.88, "mean_states_per_eV_per_atom_in_ranges_from_the_fermi_level": {"−1.5 to 0 eV": 0.67, "−0.3 to 0 eV": 0.86, "0 to 0.3 eV": 0.93, "0 to 1.5 eV": 0.92}, "shares_at_the_fermi_level_percent": {"Sc 3d": 71, "Ag 4d": 1, "the rest": 29}, "states_at_the_fermi_level_per_eV_per_atom_of_its_element": {"Sc 3d": 1.5, "Ag 4d": 0.052}}, "structure": {"cell": {"a": 8.652, "b": 4.988, "c": 12.818, "beta": 102.99}, "sites": [["Sc", "2a", 0, 0, 0], ["Sc", "4i", 0.1424, 0, 0.4268], ["Sc", "4i", 0.4006, 0, 0.1999], ["Mg", "2d", 0, 0.5, 0.5], ["Mg", "4i", 0.2255, 0, 0.6777], ["Mg", "4i", 0.3068, 0, 0.9212], ["Ag", "4i", 0.0719, 0, 0.2126]], "relaxed_in": "r²SCAN", "starting_structure": "a calculated one from the Alexandria database"}, "ground_state": {"method": "r²SCAN", "program": "our DFT code", "energy_above_hull_meV_per_atom": 80, "magnetic_order": "ferromagnetic"}, "notes_on_the_results": {"notes": ["Within 1.5 eV of the Fermi level the density of states, per eV and atom and averaged over about 0.1 eV, is highest (1.85) at the upper end of that range. Within 1.5 eV of the Fermi level it is lowest (0.41) at −1.40 eV.", "The remaining notes are on the crystal's structure and ground state.", "The crystal's structure is within 0.1 Å of space group R-3m.", "DFT often gives a metal weak moments that the real one lacks, so this one's may not be real."]}, "run_times": {"this_property": ["Our DFT code, r²SCAN single point with density of states (12 atoms, 243 k-points, 1,536-point k-mesh for the density of states, spin-polarised): 1.9 min on 16 vCPUs (AMD EPYC)."]}}